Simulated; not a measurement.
{"formula": "Al2AmBr8", "space_group": "P2/c", "property": "effective masses", "method": {"name": "r²SCAN+rVV10 without spin–orbit coupling or phonons, as the bare bands' conductivity masses, averaged over each edge's carriers at 300 K", "program": "The DFT code and BoltzTraP2 26.3.1"}, "notes": ["The layers lie in the bc plane.", "A carrier's mass is the harmonic mean over directions.", "The distance to the next band is the least at one k-point, among the states within 0.1 eV of the edge.", "A density-of-states mass is that of one band with both spins which would hold as many carriers.", "The moments are held in their order, which a real crystal may have lost at 300 K. Another order, even of nearly the same energy, can halve or double a heavy mass.", "Values are capped at 50 mₑ. A heavier mass is only rough, and the interpolation's noise can make it far too light.", "In reality an actinide's 5f bands are much changed by spin–orbit coupling and by correlation, which are left out, so the figures for any edge that is made of them are only a rough guide.", "Coordinates of k are in the reciprocal axes of the conventional cell.", "The remaining notes are on the crystal's structure and ground state.", "Nearly all the compounds of Am from which the hull is built are copies of like elements' compounds, so a missing competing phase is likelier than usual.", "In our tests against measurement, r²SCAN bound trivalent americium too weakly, by about 0.8 eV for each Am atom, and tetravalent by 0.4. So it can make americium divalent where it really isn't.", "r²SCAN puts the filled 5f levels of americium too high and the empty ones too low, so the real gap may be much wider than r²SCAN's, as it was by 1.5 to 2 eV in our tests of three dioxides.", "With spin–orbit coupling a gap in r²SCAN+rVV10 is usually too narrow, so it needn't be nearer the real one than the gap without.", "r²SCAN+rVV10 can choose the wrong magnetic order, or give one to a crystal that really has none."], "caution": "Some of these results are doubtful; see the notes after them.", "values": {"electron_mass_mₑ": 0.43, "electron_masses_by_direction_mₑ": {"along c": 0.3, "along b": 0.4, "normal to the bc plane": 0.85}, "electron_mass_within_layers_mₑ": 0.34, "electron_density_of_states_mass_mₑ": 0.28, "effective_density_of_conduction_states_at_300_K_per_cm3": 3.7e+18, "conduction_bottom_at": "Γ", "distance_to_the_next_conduction_band_of_its_spin_eV": 0.7, "distance_to_the_conduction_bottom_of_the_other_spin_eV": 0.25, "hole_mass_mₑ": "over 50", "hole_masses_by_direction_mₑ": {"along b": "over 50", "along c": "over 50", "normal to the bc plane": "over 50"}, "hole_mass_within_layers_mₑ": "over 50", "hole_density_of_states_mass_mₑ": 18, "effective_density_of_valence_states_at_300_K_per_cm3": 1.9e+21, "valence_top_at": "zone-boundary point k = (0.5, 0.5, 0)", "distance_to_the_next_valence_band_of_its_spin_eV": 0.0, "distance_to_the_valence_top_of_the_other_spin_eV": "over 3"}, "structure": {"cell": {"a": 7.124, "b": 7.328, "c": 13.472, "beta": 92.56}, "sites": [["Al", "4g", 0.1756, 0.2459, 0.4141], ["Am", "2e", 0, 0.6642, 0.25], ["Br", "4g", 0.1324, 0.3312, 0.1187], ["Br", "4g", 0.2646, 0.0106, 0.828], ["Br", "4g", 0.2344, 0.172, 0.5796], ["Br", "4g", 0.3509, 0.4965, 0.3679]], "relaxed_in": "r²SCAN+rVV10", "starting_structure": "a guess, made by putting other elements into another crystal's structure, with its cell estimated from like compounds, by learned potentials and a fit to DFT's volumes"}, "ground_state": {"method": "r²SCAN+rVV10", "program": "dft", "energy_above_hull_meV_per_atom": 0, "magnetic_order": "ferromagnetic", "kind_of_order_is_decided_in_this_method": false}, "notes_on_the_results": {"notes": ["Spin–orbit coupling, which is left out, takes much of r²SCAN+rVV10's gap, so the real masses may be far from these, and even several times lighter.", "Holes, whose edge lies at the zone-boundary point k = (0.5, 0.5, 0): 110 mₑ along b, 160 along c and 530 normal to the bc plane, with a harmonic mean of 180. Within the layers the mass runs from 110 mₑ along b to 160 along c, with a harmonic mean of 130. Their density-of-states mass, that of one band with both spins which would hold as many carriers as all their valleys do, is 18.0 mₑ. At the edge's own wavevector, the next band of its spin lies 0.02 eV lower. Among the states within 0.1 eV of the edge, that vertical distance falls to zero. The other spin's edge lies about 3.07 eV lower.", "The gap of these bands, 1.33 eV, is well under HSE06's, 2.60, so their edges may be other states than the real ones, or have other shapes.", "The remaining notes are on the crystal's structure and ground state.", "The magnetic order is undecided, since the lowest states are too close to rank with confidence. The spins lie 7.1 Å or more apart and hardly couple, so they would be paramagnetic at all but the lowest temperatures.", "The gap depends on the order: in r²SCAN+rVV10 and on the same k-points, another state, with opposed spins and no net moment, has a gap that is 0.09 eV wider."], "on_the_method": {"known_error": "We have no test on magnets or on bands as narrow as its holes', whose masses depend strongly on the functional, and whose real carriers often hop as small polarons."}}, "run_times": {"this_property": ["r²SCAN+rVV10 single point with band energies, 6 runs (22 atoms, 64 k-points, spin-polarised): from 2.1 min (bands at 28 k-points) to 15 min (bands at 320 k-points) on 16 vCPUs (Intel Xeon), summing to 40 min.", "BoltzTraP2, band interpolation and Boltzmann transport (22 atoms, 16 bands, 473 irreducible k-points): 12 s on 4 vCPUs (AMD EPYC).", "Together these used 11 vCPU-hours."]}}